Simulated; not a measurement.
{"formula": "Ca2TiSiO6", "space_group": "Fm-3m", "property": "phonon spectrum", "method": {"name": "harmonic phonons by finite displacements in r²SCAN", "program": "Our DFT code for the forces and phonopy 4.13 for the interpolation, with our own scripts for the force constants and sums", "known_error": "In our tests of r²SCAN, 11 of 136 crystals with a measured structure had an imaginary mode, and in 7 crystals whose lowest mode was at 20i to 73i cm⁻¹, VASP's lay within 9 cm⁻¹ of it."}, "notes": ["The force constants are from frozen waves at 8 distinct wavevectors, on a superlattice that is at least 20 Å across.", "The LO–TO splitting is from Born charges and ε∞ found by perturbation theory in our DFT code with r²SCAN.", "The zone's boundary is listed only where a wave doubles the cell.", "The dispersion's lines are in the reciprocal axes of the conventional cell, and run from Γ up to the wave that doubles the primitive cell. At ζ = 0 the longitudinal modes have their shift for that direction.", "A negative frequency is an imaginary one.", "The remaining notes are on the crystal's structure and ground state.", "The measured crystal that matches it was made under high pressure, and may be only metastable at normal pressure.", "The gap in r²SCAN is typically 20 to 30% too narrow, by our tests."], "caution": "Some of these results are doubtful; see the notes after them.", "values": {"has_imaginary_modes": true, "most_imaginary_frequency_cm-1": -154, "most_imaginary_at": "Γ", "highest_frequency_cm-1": 911, "optical_frequencies_at_gamma_cm-1": [-154, -154, -154, 152, 152, 152, 181, 181, 181, 307, 307, 307, 322, 322, 322, 518, 518, 518, 548, 548, 557, 557, 557, 701, 701, 701, 911], "frequencies_at_zone_boundary_cm-1": {"X": [-132, 133, 133, 140, 140, 142, 195, 195, 253, 259, 291, 291, 321, 321, 331, 345, 362, 362, 416, 416, 539, 568, 601, 601, 625, 687, 687, 693, 808, 874], "L": [126, 126, 140, 148, 148, 151, 151, 154, 182, 183, 183, 243, 355, 360, 360, 362, 401, 401, 465, 465, 526, 526, 551, 551, 554, 630, 697, 697, 894, 905]}, "dispersion_cm-1": {"(ζ, 0, 0)": {"ζ = 0": [-154, -154, -154, 0, 0, 0, 152, 152, 181, 181, 181, 221, 307, 307, 307, 322, 322, 498, 518, 518, 518, 548, 548, 557, 557, 617, 701, 701, 879, 911], "ζ = 1/2": [-143, 105, 105, 138, 138, 161, 161, 163, 175, 175, 186, 272, 327, 327, 328, 332, 332, 410, 474, 474, 528, 558, 559, 584, 584, 649, 694, 694, 857, 900], "ζ = 1": [-132, 133, 133, 140, 140, 142, 195, 195, 253, 259, 291, 291, 321, 321, 331, 345, 362, 362, 416, 416, 539, 568, 601, 601, 625, 687, 687, 693, 808, 874]}, "(ζ, ζ, 0)": {"ζ = 0": [-154, -154, -154, 0, 0, 0, 152, 152, 181, 181, 181, 221, 307, 307, 307, 322, 322, 498, 518, 518, 518, 548, 548, 557, 557, 617, 701, 701, 879, 911], "ζ = 1/2": [121, 124, 135, 146, 149, 153, 156, 162, 189, 192, 218, 279, 282, 330, 343, 375, 381, 407, 478, 482, 506, 523, 549, 569, 610, 638, 690, 697, 879, 893], "ζ = 1": [-132, 133, 133, 140, 140, 142, 195, 195, 253, 259, 291, 291, 321, 321, 331, 345, 362, 362, 416, 416, 539, 568, 601, 601, 625, 687, 687, 693, 808, 874]}, "(ζ, ζ, ζ)": {"ζ = 0": [-154, -154, -154, 0, 0, 0, 152, 152, 181, 181, 181, 221, 307, 307, 307, 322, 322, 498, 518, 518, 518, 548, 548, 557, 557, 617, 701, 701, 879, 911], "ζ = 1/4": [-70, -43, -43, 94, 94, 158, 166, 166, 171, 171, 173, 229, 286, 329, 329, 362, 362, 454, 493, 493, 542, 546, 546, 550, 550, 624, 699, 699, 885, 909], "ζ = 1/2": [126, 126, 140, 148, 148, 151, 151, 154, 182, 183, 183, 243, 355, 360, 360, 362, 401, 401, 465, 465, 526, 526, 551, 551, 554, 630, 697, 697, 894, 905]}}, "density_of_states": {"bin_width_cm-1": 50, "percent_of_modes": [0, 2, 13, 13, 6, 7, 8, 7, 4, 6, 5, 9, 4, 8, 0, 0, 1, 5, 1], "percent_imaginary": 2.0}, "mean_frequency_cm-1": null, "zero_point_energy_meV_per_atom": null, "vibrational_entropy_J_per_K_mol_atoms": null, "isochoric_heat_capacity_J_per_K_mol_atoms": null}, "structure": {"cell": {"a": 7.413}, "sites": [["Ca", "8c", 0.25, 0.25, 0.25], ["Ti", "4a", 0, 0, 0], ["Si", "4b", 0.5, 0.5, 0.5], ["O", "24e", 0.2605, 0, 0]], "relaxed_in": "r²SCAN", "starting_structure": "a measured one from the Crystallography Open Database"}, "ground_state": {"method": "r²SCAN", "program": "our DFT code", "energy_above_hull_meV_per_atom": 82, "magnetic_order": "none"}, "notes_on_the_results": {"notes": ["There are imaginary modes at 4 of the 8 wavevectors that were calculated. The lowest calculated mode is 154i cm⁻¹ at Γ. It has 100% of its kinetic energy on O. O moves furthest. So the crystal would distort at 0 K, unless zero-point motion prevents it. Heat can make such a structure stable, which harmonic phonons can't show.", "The optical frequencies at Γ are without the shift of the longitudinal modes, which takes none above the highest.", "The sums over the modes don't count as values, since they need every mode to be real. With every imaginary mode, which is 2.0% of all, taken as a real one of the same size, the sums over the zone give a mean frequency of 388 cm⁻¹, a zero-point energy of 72.2 meV per atom, and at 298 K an entropy of 18.2 and a heat capacity of 18.3 J/(K·mol of atoms). The lowest gap in the spectrum runs from 701 to 808 cm⁻¹."]}, "run_times": {"this_property": ["Our DFT code, r²SCAN single point, 5 runs (10 atoms, 256 k-points): 6 to 20 s each on 4 vCPUs (AMD EPYC), summing to 86 s.", "Our DFT code, r²SCAN single point, 33 runs: from 11 s (20 atoms, 128 k-points) to 50 s (40 atoms, 64 k-points) on 16 vCPUs (AMD EPYC), summing to 17 min.", "Our DFT code, r²SCAN DFPT permittivity and Born charges with their ground state (10 atoms, 5×5×5 k-mesh, further k-points of its own for the field's response): 10 s on 4 vCPUs (AMD EPYC).", "phonopy, phonon spectrum and thermal properties from given force constants (10 atoms): 3 s on 4 vCPUs (AMD EPYC).", "phonopy, phonon density of states from given force constants (10 atoms): 3 s on 4 vCPUs (AMD EPYC).", "phonopy, phonon dispersion from given force constants (10 atoms): 2 s on 4 vCPUs (AMD EPYC).", "Together these used 4.6 vCPU-hours."]}}